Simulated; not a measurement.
{"material": "amorphous Ti₄₉B₃₁Ta₂₀", "nominal_atomic_percent": {"B": 31.0, "Ta": 20.0, "Ti": 49.0}, "how_its_cells_were_made": "The learned potential PET-MAD-S 1.6 cooled 6 melts of about 100 atoms (starting temperature 3900 to 4500 K) at 110 to 120 K/ps, with its pressure corrected to DFT's, to 45% of their starting temperature, and then to 300 K in a few ps. VASP, in r²SCAN at one k-point, without spin, then relaxed each glass's atoms and volume at 0 K. So fast a quench leaves more disorder than a real glass has, and the composition may really crystallise or unmix.", "cell": "Number 6 of 6. One cell's values scatter about the glass's.", "atoms_in_the_cell": {"B": 32, "Ta": 20, "Ti": 50}, "structure": {"method": "A learned potential's quench, relaxed in r²SCAN by VASP.", "cubic_cell_side_angstrom": 11.183, "positions_angstrom": {"B": [[3.14, 0.76, 10.74], [5.6, 10.64, 4.71], [7.03, 0.41, 4.93], [10.02, 7.68, 5.29], [8.97, 1.93, 8.93], [0.18, 0.9, 3.35], [3.12, 8.96, 8.52], [4.68, 6.84, 6.12], [4.32, 3.16, 7.12], [0.64, 4.86, 5.83], [7.8, 5.66, 2.21], [2.97, 0.75, 7.22], [4.01, 7.61, 4.78], [7.74, 2.57, 2.38], [0.47, 6.93, 5.78], [8.35, 3.79, 6.34], [3.82, 6.88, 3.19], [4.14, 8.82, 9.91], [8.23, 4.07, 1.72], [4.05, 0.2, 4.07], [8.5, 7.55, 6.28], [1.19, 8.18, 8.92], [6.68, 9.05, 1.07], [4.59, 3.86, 5.67], [9.99, 8.36, 3.59], [9.85, 4.64, 10.58], [10.89, 4.63, 9.2], [7.87, 8.86, 7.25], [4.27, 5.51, 2.32], [9.51, 2.81, 5.39], [1.52, 1.8, 2.66], [1.19, 7.69, 10.63]], "Ta": [[0.31, 3.24, 4.27], [9.31, 0.44, 10.88], [8.2, 1.48, 6.63], [10.97, 6.12, 3.79], [2.06, 0.87, 4.96], [2.67, 5.51, 5.1], [4.11, 5.27, 7.66], [2.44, 7.7, 6.79], [7.96, 7.03, 8.62], [4.29, 10.92, 8.86], [6.02, 7.1, 2.13], [6.89, 5.65, 6.52], [5.34, 8.07, 8.03], [10.82, 9.47, 10.27], [5.96, 3.96, 1.93], [0.29, 8.07, 1.54], [4.54, 9.28, 3.11], [3.77, 9.88, 5.98], [1.33, 10.28, 7.6], [6.5, 10.56, 7.04]], "Ti": [[3.87, 4.86, 0.12], [7.28, 0.35, 1.07], [2.13, 2.75, 0.51], [1.98, 7.89, 3.78], [8.86, 1.19, 3.73], [8.67, 4.28, 3.9], [7.53, 9.47, 9.95], [10.28, 2.6, 1.76], [0.98, 5.81, 7.81], [4.91, 10.2, 0.39], [6.02, 4.82, 9.57], [3.89, 2.4, 9.02], [1.91, 3.81, 9.16], [3.13, 7.49, 1.08], [1.04, 5.33, 11.11], [5.68, 7.42, 10.7], [9.46, 10.92, 8.18], [4.84, 1.37, 5.97], [10.74, 3.01, 7.4], [1.4, 1.04, 9.15], [10.7, 0.74, 5.76], [6.29, 8.28, 5.37], [0.39, 9.44, 5.05], [8.83, 9.78, 5.36], [3.46, 0.84, 1.86], [5.1, 2.01, 0.02], [3.71, 3.03, 3.65], [7.28, 9.74, 3.18], [8.21, 6.94, 4.05], [3.0, 6.86, 9.58], [9.99, 5.37, 1.47], [6.93, 0.93, 9.35], [0.73, 0.45, 0.84], [8.0, 2.92, 11.0], [1.98, 10.33, 2.81], [2.29, 9.73, 10.61], [10.5, 8.27, 7.45], [2.04, 5.27, 2.43], [5.41, 5.53, 4.29], [7.77, 5.67, 11.14], [6.65, 2.99, 4.72], [5.91, 1.12, 3.03], [9.74, 5.59, 6.35], [10.06, 10.3, 2.48], [2.24, 3.03, 6.53], [8.68, 4.25, 8.67], [10.81, 2.66, 10.25], [8.74, 7.98, 1.3], [6.4, 3.11, 7.7], [10.31, 6.79, 9.98]]}}, "density": {"method": "The volume that VASP's r²SCAN gave after the learned potential's quench.", "known_error": "Against 31 measured amorphous metals it was 3% high on average, and its root-mean-square error in a change was 9%.", "g_per_cm3": 7.55}, "resistivity": {"method": "Calculated by the Kubo–Greenwood formula, in r²SCAN without spin, by our plane-wave PAW DFT code, at 500 eV on a shifted 3×3×3 mesh. The formula's delta function is broadened to a half-width of 0.1 eV at 1/e of its height. The conductivity is averaged over the axes. The structure is VASP's relaxed one, with no thermal motion, so the temperature enters only by the Fermi function. Spin–orbit coupling, localisation beyond the cell, and a real sample's impurities, voids and surfaces are left out.", "known_error": "It narrowly missed our bar on 93 measured amorphous metals with under 40% of Mn, Fe and Co. It was about 10% low on average, and the root-mean-square error of the logarithm was 26% (32% among films), against 53% for one constant. By a split made afterwards, the 71 that are based on transition metals give 21% against 28%, with 83% of clearly different pairs in the right order, where our bar is 85%. All ten that measure over 300 µΩ cm came out at 0.4 to 0.7 of that. Only one of the 93 held nitrogen, and none was a boride or phosphide of an early transition metal.", "cautions": ["Some of these results are doubtful; see the notes after them."], "at_300_k_microohm_cm": 206.0, "at_other_broadenings_microohm_cm": {"0.05 eV": 223.0, "0.2 eV": 191.0, "0.4 eV": 181.0}, "notes_on_the_results": {"cautions": ["In this cell, the program found no broadening at which the conductivity is level at 300 K.", "The ten checked alloys that were calculated at over 200 µΩ cm came out at 0.5 to 1.4 of their measured values, and mostly too low."]}}, "density_of_states": {"method": "Our sums over the same levels, in r²SCAN without spin, by our plane-wave PAW DFT code, each broadened by exp(−x²/s²) with s = 0.15 eV, and counting both spins.", "known_error": "It wasn't checked against measurements. A measured Sommerfeld coefficient is larger than the bare one, by the electrons' coupling to vibrations and spins.", "at_the_fermi_level_per_ev_and_atom": 0.7}, "run_times": ["r²SCAN ground state and Kubo–Greenwood sums in our DFT code (102 atoms): 200 s on 16 vCPUs (AMD EPYC)."]}